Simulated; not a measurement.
{"formula": "Ba2Cu(BO3)2", "space_group": "C2/m", "property": "band gap and magnetic moments under pressure", "method": {"name": "r²SCAN, from cells of slightly less and more volume with the shape and atoms relaxed, at 0 K", "program": "dft", "known_error": "In our tests of r²SCAN on nine mostly stiff crystals without moments, the gap's dE/d ln V was on average 1.0 eV from the measured one and its dE/dP 7 meV per GPa, though a soft crystal's error per GPa can be many times that, and those tests say nothing of a magnet's slopes."}, "notes": ["The remaining notes are on the crystal's structure and ground state.", "r²SCAN can choose the wrong magnetic order, or give one to a crystal that really has none."], "caution": "Some of these results are doubtful; see the notes after them.", "structure": {"cell": {"a": 10.697, "b": 5.044, "c": 6.171, "beta": 115.6}, "sites": [["Ba", "4i", 0.1944, 0, 0.6961], ["Cu", "2a", 0, 0, 0], ["B", "4i", 0.4817, 0, 0.2233], ["O", "4i", 0.3448, 0, 0.1709], ["O", "8j", 0.0562, 0.2644, 0.255]], "relaxed_in": "r²SCAN", "starting_structure": "a calculated one from the Open Quantum Materials Database"}, "values": {"gap_slope_with_pressure_meV_per_GPa": 11.9, "gap_slope_with_log_volume_eV": -0.67, "least_direct_gap_slope_with_log_volume_eV": -0.6, "log_moment_slope_with_log_volume": -0.02, "hydrostatic_bulk_modulus_GPa": 56.2}, "ground_state": {"method": "r²SCAN", "program": "dft", "energy_above_hull_meV_per_atom": 6, "band_gap_eV": 1.79, "magnetic_order": "antiferromagnetic"}, "notes_on_the_results": {"notes": ["With 2% less and more volume (steps of 0.02 in ln V), and the shape and atoms relaxed, in the same magnetic order, the pressure changes by +1.12 and −1.13 GPa, which is a bulk modulus of 56.2 GPa. Each 1% of volume changes a by 0.78%, b by 0.00% and c by 0.54%, and the angles too.", "The r²SCAN gap changes by +12 meV when squeezed and by −15 meV when stretched, so dE/d ln V is −0.67 eV and dE/dP is 11.9 meV per GPa.", "The least direct gap changes by +13 meV when squeezed and by −11 meV when stretched, so its dE/d ln V is −0.60 eV and its dE/dP is 10.6 meV per GPa.", "The integral of the spin density's size, which is 0.09 μB per atom, changes by +0.03% when squeezed and by −0.05% when stretched, so d ln m/d ln V is −0.02.", "A slope of under 1 eV in the volume is within the method's error, so even its sign is unsure.", "The remaining notes are on the crystal's structure and ground state.", "The crystal lies 6 meV per atom above another structure of this formula, one from the Materials Project in space group Pnma.", "Without a U, the gap in r²SCAN of a compound with moments on an open d shell can be several times too narrow."]}, "run_times": {"this_property": ["r²SCAN relaxation in a fixed cell, 11 runs (22 atoms, 140 k-points, spin-polarised): from 23 s (4 steps) to 95 s (5 steps) on 16 vCPUs, summing to 9.1 min.", "r²SCAN single point with band energies, 3 runs (22 atoms, 140 k-points, spin-polarised): from 19 s (bands at 37 k-points) to 52 s (bands at 84 k-points) on 16 vCPUs, summing to 91 s.", "Together these used 2.8 vCPU-hours."]}}